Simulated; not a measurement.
{"formula": "MgTiO3", "space_group": "R-3", "property": "vacancy", "of": {"defect": "Mg vacancy", "charge": 0}, "method": {"name": "r²SCAN supercell, relaxed in a fixed cell", "program": "dft", "known_error": "In 25 pure metals the vacancy's energy was 0.3 eV from the measured one on average and up to 1.1 eV off, and five vacancies other than O's in compounds with a gap were 0.2 to 1.1 eV too low; no alloy or metallic compound was checked, and of magnetic compounds only two oxides, whose O vacancies were 0.3 and 0.9 eV too high."}, "notes": ["It is in a supercell of 80 atoms that repeats every 10.1 Å.", "In the compound the chemical potential of Mg is at most its element's, and wherever it is lower, the vacancy costs less by as much.", "Only the neutral defect was calculated, though in a crystal with a gap a charged one may cost less.", "The remaining notes are on the crystal's structure and ground state.", "In a wide-gap oxide of Ti, V, Nb, Ta, Mo or W, the gap in r²SCAN is typically 0 to 15% below the measured edge of absorption, by our tests."], "caution": "Some of these results are doubtful; see the notes after them.", "values": {"formation_energy_with_its_atom_put_in_its_element_eV": 9.28, "element_as": "hcp Mg (space group P6_3/mmc)", "change_of_net_moment_muB": 0.0}, "structure": {"cell": {"a": 5.054, "c": 13.879}, "sites": [["Mg", "6c", 0, 0, 0.1454], ["Ti", "6c", 0, 0, 0.356], ["O", "18f", 0.0177, 0.3717, 0.92]], "relaxed_in": "r²SCAN", "starting_structure": "a measured one from the Crystallography Open Database"}, "ground_state": {"method": "r²SCAN", "program": "dft", "energy_above_hull_meV_per_atom": 0, "magnetic_order": "none"}, "notes_on_the_results": {"notes": ["With no atom moved, it would take 10.85 eV in a run without spin, and perhaps far less with spin.", "Relaxing moves the nearest atoms: 6 O by between 0.32 Å inwards and 0.20 Å outwards. That counts only the distance from the site, and the whole move is up to 0.91 Å. The distances that shorten by 0.4 Å or more, to under 3.6 Å, are 1 O–O from 2.94 to 1.47 Å, 1 O–Ti from 3.62 to 2.90 Å, 1 O–Ti from 3.62 to 3.01 Å, 1 Mg–O from 3.35 to 2.86 Å, 1 Mg–O from 3.82 to 2.99 Å, 1 O–Ti from 4.25 to 3.56 Å and 1 more, which may include new bonds.", "The crystal's gap in r²SCAN is 4.06 eV, and the vacancy leaves 2.0 electrons in it, about 0.6 eV above the valence band, and 2.0 empty states in it, about 3.5 eV above the valence band. Further empty levels lie down to about 0.1 eV under the conduction band, and further filled levels lie up to about 0.2 eV above the valence band.", "A learned potential (PET-OMat) gave DFT its first guess, and found no other low minimum by pushing the atoms around this vacancy. Four further starting structures for DFT had a new bond between two of the vacancy's anions. One of those gave the lowest form. Also relaxed: the same site from a starting structure with bonded anions, 0.58 eV higher (its largest move is O's 0.91 Å, its shortest new contact is O–O at 1.47 Å and its highest filled level lies about 0.4 eV above the valence band); the same site from its first guess, 0.61 eV higher (its largest move is O's 0.16 Å); the same site from a starting structure with bonded anions, 1.08 eV higher (its largest move is O's 1.19 Å, its shortest new contact is O–O at 1.47 Å and its highest filled level lies about 0.9 eV above the valence band); the same site from a starting structure with bonded anions, 1.86 eV higher."]}, "run_times": {"this_property": ["The learned potential PET-OMat, relaxations of a supercell with a vacancy (79 atoms, 1 defect position): 94 s on 16 vCPUs (AMD EPYC).", "r²SCAN relaxation in a fixed cell, 7 runs (2×2×2 k-mesh): from 25 s (79 atoms, 6 steps) to 85 s (79 atoms, 11 steps) on 16 vCPUs (AMD EPYC), summing to 6.1 min.", "r²SCAN single point, 14 runs (79 atoms): from 21 s (2×2×2 k-mesh, spin-polarised) to 65 s (25 k-points) on 16 vCPUs (AMD EPYC), summing to 9.7 min.", "r²SCAN single point, 3 runs: from 4 s (10 atoms, 200 k-points) to 39 s (79 atoms, 2×2×2 k-mesh) on 4 vCPUs, summing to 49 s.", "Together these used 4.7 vCPU-hours.", "Its runs, timed or not, include those on the perfect crystal, but not any shared ones behind its element's energy."]}}